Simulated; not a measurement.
{"formula": "W3Te2Se4", "space_group": "P-6m2", "property": "infrared spectrum", "method": {"name": "r²SCAN+rVV10, from the harmonic vibrations at Γ and the Born charges, with the response to a field in r²SCAN", "program": "dft", "known_error": "In our tests of r²SCAN on 200 measured infrared and Raman lines of 41 crystals, half of the frequencies were within 1.6% and nine in ten within 7%, soft ones worst, but no intensity was compared with a measurement."}, "notes": ["By symmetry, the optical modes are 4A1′ + 4E″, seen in Raman spectra alone; 4A2″, seen in infrared spectra alone; and 4E′, seen in both Raman and infrared spectra.", "Only a few kinds of bond are examined in naming a mode's motion, so it may also stretch others.", "The lines are at their harmonic, transverse frequencies. Stability away from Γ wasn't calculated. Intensities are areas, averaged over directions and for a mole of the formula as it's written. A relative one has the largest as 100, and is null where symmetry forbids the line. Brackets give the direction of the field that is absorbed. Only the main shares of the kinetic energy are given.", "The values leave out spin–orbit coupling.", "The remaining notes are on the crystal's structure and ground state.", "Without spin–orbit coupling, a narrow gap in r²SCAN+rVV10 of a compound of Sb, Te, Hg or Tl can be too wide as well as too narrow.", "With spin–orbit coupling a gap in r²SCAN+rVV10 is usually too narrow, so it needn't be nearer the real one than the gap without."], "caution": "Some of these results are doubtful; see the notes after them.", "structure": {"cell": {"a": 3.373, "c": 20.91}, "sites": [["W", "1a", 0, 0, 0], ["W", "2h", "1/3", "2/3", 0.3295], ["Te", "2h", "1/3", "2/3", 0.0893], ["Se", "2g", 0, 0, 0.251], ["Se", "2g", 0, 0, 0.4079]], "relaxed_in": "r²SCAN+rVV10", "starting_structure": "a calculated one from the Alexandria database"}, "values": {"infrared_active_lines": 8, "strongest_line_cm-1": 202, "its_intensity_km_per_mol": 129, "total_intensity_km_per_mol": 187, "highest_polar_longitudinal_frequency_cm-1": 302, "lines": [{"frequency_cm-1": 6, "symmetry": "E″", "relative_intensity": null, "raman_active": true, "kinetic_energy": "W 54%, Se 46%"}, {"frequency_cm-1": 19, "symmetry": "E′ (⊥ c)", "relative_intensity": 0, "raman_active": true, "kinetic_energy": "W 47%, Te 35%, Se 18%"}, {"frequency_cm-1": 29, "symmetry": "A1′", "relative_intensity": null, "raman_active": true, "kinetic_energy": "W 54%, Se 46%"}, {"frequency_cm-1": 30, "symmetry": "A2″ (∥ c)", "relative_intensity": 0, "raman_active": false, "kinetic_energy": "W 47%, Te 35%, Se 18%"}, {"frequency_cm-1": 125, "symmetry": "E″", "relative_intensity": null, "raman_active": true, "kinetic_energy": "Te 100%"}, {"frequency_cm-1": 171, "symmetry": "E″", "relative_intensity": null, "raman_active": true, "kinetic_energy": "Se 100%", "motion": "stretches W–Se"}, {"frequency_cm-1": 172, "symmetry": "E′ (⊥ c)", "relative_intensity": 0, "raman_active": true, "kinetic_energy": "Se 100%", "motion": "stretches W–Se"}, {"frequency_cm-1": 184, "symmetry": "A1′", "relative_intensity": null, "raman_active": true, "kinetic_energy": "Te 100%", "motion": "stretches W–Te"}, {"frequency_cm-1": 202, "symmetry": "E′ (⊥ c)", "relative_intensity": 100, "raman_active": true, "kinetic_energy": "W 58%, Te 42%", "motion": "stretches W–Te"}, {"frequency_cm-1": 242, "symmetry": "E″", "relative_intensity": null, "raman_active": true, "kinetic_energy": "Se 54%, W 46%", "motion": "stretches W–Se"}, {"frequency_cm-1": 242, "symmetry": "E′ (⊥ c)", "relative_intensity": 35, "raman_active": true, "kinetic_energy": "Se 54%, W 46%", "motion": "stretches W–Se"}, {"frequency_cm-1": 250, "symmetry": "A2″ (∥ c)", "relative_intensity": 0, "raman_active": false, "kinetic_energy": "Se 95%", "motion": "stretches W–Se"}, {"frequency_cm-1": 251, "symmetry": "A1′", "relative_intensity": null, "raman_active": true, "kinetic_energy": "Se 100%", "motion": "stretches W–Se"}, {"frequency_cm-1": 252, "symmetry": "A2″ (∥ c)", "relative_intensity": 3, "raman_active": false, "kinetic_energy": "W 55%, Te 40%", "motion": "stretches W–Te"}, {"frequency_cm-1": 301, "symmetry": "A2″ (∥ c)", "relative_intensity": 6, "raman_active": false, "kinetic_energy": "Se 54%, W 46%", "motion": "stretches W–Se"}, {"frequency_cm-1": 302, "symmetry": "A1′", "relative_intensity": null, "raman_active": true, "kinetic_energy": "Se 54%, W 46%", "motion": "stretches W–Se"}]}, "ground_state": {"method": "r²SCAN+rVV10", "program": "dft", "energy_above_hull_meV_per_atom": 50, "magnetic_order": "none"}, "notes_on_the_results": {"notes": ["The Born charges, as means over directions and each element's atoms, are −1.24 for W, 1.00 for Te and 0.43 for Se. A line's dipole needn't follow from the mean Born charges, since their principal values run from −2.66 to −0.58 for W and from 0.33 to 1.33 for Te.", "The lowest vibration at Γ, at 6 cm⁻¹, is too near zero to tell whether the crystal would distort.", "In this method a strain lowers the structure's energy, so it is mechanically unstable, and these values are for it undistorted."]}, "run_times": {"this_property": ["r²SCAN+rVV10 finite-difference Γ-point phonons with their ground state (9 atoms, 162 k-points): 71 s on 16 vCPUs (Intel Xeon).", "r²SCAN DFPT permittivity and Born charges with their ground state (9 atoms, 162 k-points, further k-points of its own for the field's response): 37 s on 16 vCPUs (AMD EPYC).", "Together these used 29 vCPU-minutes."]}}